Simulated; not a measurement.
{"material": "amorphous Fe₈₁B₁₃.₅Si₃.₅C₂", "nominal_atomic_percent": {"B": 13.5, "C": 2.0, "Fe": 81.0, "Si": 3.5}, "how_its_cells_were_made": "The learned potential PET-OMat-S 1.0 cooled 4 melts of about 102 atoms (starting temperature 2400 to 2700 K) at 65 to 75 K/ps, with its pressure corrected to DFT's, to 45% of their starting temperature, and then to 300 K in a few ps. VASP, in r²SCAN at one k-point, with collinear spin from a ferromagnetic start, then relaxed each glass's atoms and volume at 0 K. So fast a quench leaves more disorder than a real glass has, and the composition may really crystallise or unmix.", "cell": "Number 3 of 4. One cell's values scatter about the glass's.", "atoms_in_the_cell": {"B": 14, "C": 2, "Fe": 84, "Si": 4}, "structure": {"method": "A learned potential's quench, relaxed in r²SCAN by VASP.", "cubic_cell_side_angstrom": 10.442, "positions_angstrom": {"B": [[1.99, 7.62, 7.55], [9.87, 9.58, 2.57], [1.71, 6.02, 6.85], [10.2, 2.09, 2.43], [1.02, 3.19, 5.92], [5.85, 9.18, 2.02], [4.46, 9.79, 3.38], [7.36, 0.47, 3.63], [5.11, 8.79, 7.82], [6.27, 1.96, 0.75], [0.46, 0.39, 5.25], [1.27, 0.12, 8.42], [3.63, 0.93, 6.37], [9.56, 9.77, 5.65]], "C": [[6.36, 1.47, 5.96], [8.28, 9.96, 10.43]], "Fe": [[2.48, 10.43, 4.92], [3.02, 7.27, 1.16], [7.22, 2.33, 4.48], [7.5, 2.02, 7.34], [8.26, 6.31, 6.77], [2.32, 6.02, 9.02], [5.09, 3.75, 0.24], [5.1, 5.52, 2.07], [7.79, 4.22, 5.75], [3.04, 9.63, 7.49], [5.78, 0.7, 2.45], [4.45, 9.18, 5.55], [1.06, 2.24, 4.13], [5.86, 5.46, 6.63], [2.4, 7.56, 5.39], [1.23, 4.95, 4.9], [6.74, 4.3, 8.53], [4.78, 7.72, 2.89], [3.1, 5.86, 3.49], [1.12, 0.33, 2.74], [6.38, 9.11, 4.05], [0.05, 7.12, 5.85], [8.75, 5.61, 9.31], [0.53, 1.92, 9.28], [6.93, 6.34, 4.51], [6.37, 10.37, 0.34], [9.32, 3.5, 3.66], [0.61, 6.58, 0.33], [5.29, 4.29, 4.49], [9.25, 5.89, 4.08], [5.18, 2.86, 6.58], [9.16, 5.48, 1.42], [5.42, 0.31, 7.18], [9.57, 2.31, 5.83], [7.98, 1.93, 2.09], [3.81, 7.99, 9.32], [5.73, 1.94, 9.1], [5.0, 1.03, 4.68], [8.81, 8.57, 7.27], [2.69, 8.67, 3.27], [7.34, 4.6, 2.81], [9.94, 9.64, 9.39], [1.06, 8.83, 1.35], [9.46, 7.71, 2.09], [3.09, 2.68, 5.31], [3.31, 1.11, 2.87], [7.5, 3.57, 0.33], [7.61, 10.41, 5.77], [4.29, 4.27, 8.26], [9.58, 0.6, 7.51], [5.68, 7.94, 0.39], [4.06, 7.05, 7.23], [3.42, 5.01, 5.98], [1.94, 3.89, 7.58], [7.94, 9.69, 1.99], [3.79, 9.58, 1.21], [8.23, 1.46, 9.77], [0.05, 7.0, 8.33], [1.62, 8.63, 9.4], [0.97, 6.76, 3.01], [1.5, 1.38, 6.75], [8.52, 8.22, 4.61], [4.55, 10.2, 9.37], [2.0, 0.36, 10.44], [9.11, 3.28, 8.4], [0.79, 9.26, 6.86], [7.14, 9.7, 8.59], [9.81, 3.22, 0.68], [8.3, 7.92, 10.25], [3.27, 1.69, 8.34], [9.33, 0.66, 3.87], [6.49, 8.1, 6.37], [3.23, 3.52, 3.0], [0.83, 4.33, 2.49], [1.59, 2.28, 1.36], [6.38, 7.02, 8.58], [0.47, 8.91, 4.19], [7.16, 7.28, 2.33], [4.16, 1.58, 0.65], [5.53, 2.96, 2.51], [10.2, 4.77, 6.86], [2.72, 3.35, 9.96], [4.54, 5.88, 10.0], [9.83, 0.57, 1.0]], "Si": [[2.82, 4.99, 1.14], [6.87, 5.83, 0.35], [0.47, 4.53, 9.38], [4.72, 6.78, 5.01]]}}, "density": {"method": "The volume that VASP's r²SCAN gave after the learned potential's quench.", "known_error": "Against 31 measured amorphous metals it was 3% high on average, and its root-mean-square error in a change was 9%.", "g_per_cm3": 7.26}}